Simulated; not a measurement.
{"formula": "HfP2O6F2", "space_group": "P-3m1", "property": "Seebeck coefficient against doping and temperature", "of": {"carriers": "electrons"}, "method": {"name": "Boltzmann equation at a constant relaxation time, on r²SCAN's bands with spin–orbit coupling and without rVV10", "program": "The DFT code and BoltzTraP2 26.3.1", "known_error": "In our only tests with gaps over 1 eV in r²SCAN, on three oxides and TiCoSb, whose gaps reach 2.2 eV, it fell short of all 14 measured coefficients, typically by a third."}, "notes": ["BoltzTraP2 interpolated the bands from 54 k-points that symmetry leaves distinct, and misses further points near the edges by about 1 meV.", "Each mass is that of one parabolic band with as many electrons and the same conductivity or Seebeck coefficient.", "While one sign of carrier conducts, the coefficient depends on how the relaxation time changes with energy, and not on its length. The second set of values has scattering in proportion to the density of states, which in doped crystals missed measurements by more, nearly always falling short, and sometimes had the wrong sign.", "The highest power factor is sought among the dopings of 10¹⁷ to 10²¹ per cm³ that give the coefficient the carriers' own sign, and leave the Fermi level within 0.5 eV of the gap.", "Doping only moves the Fermi level in the static crystal's bands, which is crude at 10²¹ per cm³. Phonon drag and polarons are left out, and whether the crystal can be so doped or so heated isn't calculated.", "The remaining notes are on the crystal's structure and ground state.", "The gap in r²SCAN+rVV10 is typically 20 to 30% too narrow, by our tests."], "caution": "Some of these results are doubtful; see the notes after them.", "structure": {"cell": {"a": 5.431, "c": 5.721}, "sites": [["Hf", "1a", 0, 0, 0], ["P", "2d", "1/3", "2/3", 0.275], ["O", "6i", 0.1788, 0.8212, 0.2051], ["F", "2d", "1/3", "2/3", 0.5457]], "relaxed_in": "r²SCAN+rVV10", "starting_structure": "a calculated one, made by putting other elements into a structure from the Materials Project or the Crystallography Open Database and relaxing it with the learned potential PET-OMat"}, "values": {"net_doping_per_cm3": [1e+18, 1e+19, 1e+20, 1e+21], "seebeck_coefficient_microvolt_per_K": {"300 K": [-558, -362, -178, -36], "600 K": [-641, -443, -248, -70], "900 K": [-684, -486, -289, -106]}, "seebeck_coefficient_with_scattering_by_density_of_states_microvolt_per_K": {"300 K": [-498, -303, -133, -25], "600 K": [-599, -402, -212, -46], "900 K": [-646, -448, -252, -65]}, "seebeck_coefficient_by_axis_microvolt_per_K": {"a": {"300 K": [-560, -363, -179, -37], "600 K": [-642, -444, -249, -71], "900 K": [-685, -487, -290, -106]}, "c": {"300 K": [-512, -315, -123, 2], "600 K": [-575, -377, -180, -11], "900 K": [-614, -415, -218, -36]}}, "conductivity_over_relaxation_time_1e18_per_ohm_m_s": {"300 K": [0.026, 0.26, 2.5, 21], "600 K": [0.024, 0.24, 2.3, 20], "900 K": [0.021, 0.21, 2.1, 17]}, "conductivity_over_relaxation_time_by_axis_1e18_per_ohm_m_s": {"a": {"300 K": [0.038, 0.38, 3.7, 31], "600 K": [0.035, 0.35, 3.5, 29], "900 K": [0.032, 0.32, 3.1, 26]}, "c": {"300 K": [0.0026, 0.025, 0.21, 0.46], "600 K": [0.0015, 0.015, 0.13, 0.44], "900 K": [0.00098, 0.0097, 0.088, 0.39]}}, "fermi_level_above_the_conduction_band_bottom_eV": {"300 K": [-0.1, -0.04, 0.03, 0.21], "600 K": [-0.26, -0.14, -0.01, 0.2], "900 K": [-0.44, -0.26, -0.08, 0.18]}, "conductivity_mass_in_electron_masses": {"300 K": [1.1, 1.1, 1.1, 1.3], "600 K": [1.2, 1.2, 1.2, 1.4], "900 K": [1.3, 1.3, 1.3, 1.6]}, "seebeck_mass_in_electron_masses": {"300 K": [1.7, 1.7, 1.7, 1.2], "600 K": [1.6, 1.6, 1.5, 1.2], "900 K": [1.5, 1.5, 1.4, 1.3]}, "highest_power_factor_over_relaxation_time_1e10_W_per_m_K2_s": {"300 K": 8.3, "600 K": 17, "900 K": 24}, "doping_at_that_power_factor_per_cm3": {"300 K": 2e+20, "600 K": 3e+20, "900 K": 4e+20}, "seebeck_coefficient_at_that_power_factor_microvolt_per_K": {"300 K": -142, "600 K": -166, "900 K": -174}, "gap_of_these_bands_eV": 5.46}, "ground_state": {"method": "r²SCAN+rVV10", "program": "dft", "energy_above_hull_meV_per_atom": 0, "magnetic_order": "none"}, "notes_on_the_results": {"notes": ["The bands have a gap of 5.46 eV, against a gap of 5.49 eV without spin–orbit coupling.", "Within 0.3 eV of their bottom, the conduction bands have minima at Γ (one valley).", "The values without an axis are for grains of all orientations side by side. It can conduct under 5% as well along c as it does at best, so the coefficient there is of little use."]}, "run_times": {"this_property": ["r²SCAN single point, 2 runs (11 atoms): 6 s (72 k-points) and 9 s (336 k-points) on 4 vCPUs (AMD EPYC).", "r²SCAN single point with band energies, 2 runs (11 atoms, 72 k-points): 6 s (bands at 4 k-points) and 10 s (bands at 78 k-points) on 4 vCPUs (AMD EPYC).", "r²SCAN+SOC single point with band energies, 2 runs (11 atoms, 72 k-points): 8 s (bands at 32 k-points) and 11 s (bands at 42 k-points) on 16 vCPUs (AMD EPYC).", "BoltzTraP2, band interpolation and Boltzmann transport (11 atoms, 9 bands, 54 irreducible k-points): 4 s on 4 vCPUs (Intel Xeon).", "BoltzTraP2, band interpolation and search for valleys (11 atoms, 9 bands, 54 irreducible k-points): 2 s on 4 vCPUs (Intel Xeon).", "Together these used 7.5 vCPU-minutes."]}}